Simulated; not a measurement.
{"material": "amorphous Al₉₅La₅ oxide", "nominal_atomic_percent": {"Al": 38.0, "La": 2.0, "O": 60.0}, "how_its_cells_were_made": "The learned potential PET-MAD-S 1.6 cooled 6 melts of about 100 atoms (starting temperature 3100 to 3600 K) at 68 to 80 K/ps, with its pressure corrected to DFT's, to 45% of their starting temperature, and then to 300 K in a few ps. VASP, in r²SCAN+rVV10 without spin, then relaxed each glass's atoms and volume at 0 K. Springs kept the hot anions from pairing. So fast a quench leaves more disorder than a real glass has, and the composition may really crystallise or unmix.", "cell": "Number 1 of 6. One cell's values scatter about the glass's.", "atoms_in_the_cell": {"Al": 38, "La": 2, "O": 60}, "structure": {"method": "A learned potential's quench, last relaxed in r²SCAN+rVV10 by our DFT code.", "cubic_cell_side_angstrom": 10.419, "positions_angstrom": {"Al": [[7.7, 6.57, 1.36], [2.59, 1.14, 8.31], [0.78, 1.17, 5.47], [1.01, 9.04, 0.58], [2.93, 2.96, 2.2], [2.41, 6.25, 6.61], [4.51, 2.68, 10.41], [6.91, 1.71, 4.98], [7.18, 7.27, 4.1], [10.06, 2.33, 8.25], [2.64, 3.56, 5.77], [4.63, 5.65, 1.57], [8.41, 4.22, 0.11], [0.7, 2.94, 3.55], [5.47, 4.73, 4.69], [5.31, 7.44, 6.41], [10.36, 4.46, 5.76], [7.94, 9.4, 6.37], [2.26, 9.07, 6.65], [8.53, 10.4, 9.98], [1.16, 6.44, 3.76], [0.9, 3.16, 0.06], [4.19, 7.11, 3.84], [3.23, 7.85, 9.79], [1.66, 9.09, 3.68], [5.7, 5.41, 9.58], [9.95, 7.62, 5.86], [10.4, 10.08, 8.17], [4.83, 2.15, 6.42], [6.3, 8.24, 8.85], [2.99, 5.15, 9.0], [7.23, 1.8, 1.6], [5.41, 0.17, 9.88], [8.17, 4.2, 3.29], [0.63, 5.96, 0.65], [4.52, 9.83, 4.77], [3.62, 10.31, 1.66], [5.95, 8.43, 1.38]], "La": [[7.51, 4.61, 7.03], [8.94, 10.04, 3.28]], "O": [[2.43, 4.59, 7.32], [7.83, 5.9, 3.08], [1.39, 2.09, 9.19], [4.71, 8.85, 9.36], [6.94, 7.68, 0.05], [9.69, 3.24, 9.87], [1.15, 2.9, 1.76], [6.29, 5.45, 0.94], [3.12, 1.88, 6.77], [5.22, 0.96, 5.13], [2.54, 7.54, 3.62], [7.14, 1.33, 3.25], [7.25, 4.52, 9.27], [2.92, 6.85, 8.28], [2.56, 3.09, 3.86], [4.03, 3.95, 1.29], [0.17, 7.88, 4.16], [10.1, 9.48, 9.9], [1.28, 7.63, 6.5], [6.08, 1.89, 0.27], [1.56, 10.0, 5.26], [2.74, 9.38, 0.45], [0.09, 1.31, 3.87], [9.73, 4.0, 4.04], [4.15, 1.25, 9.18], [5.84, 6.55, 8.14], [8.27, 8.24, 5.06], [8.07, 0.46, 5.49], [1.88, 9.87, 8.18], [0.38, 1.07, 7.12], [0.98, 2.95, 5.55], [9.09, 0.93, 8.67], [6.4, 6.15, 5.39], [6.53, 2.42, 6.69], [8.39, 0.56, 1.15], [0.73, 9.51, 2.23], [3.49, 1.59, 1.28], [9.42, 5.95, 6.1], [3.37, 9.95, 3.38], [6.9, 3.65, 4.43], [8.05, 3.42, 1.68], [4.44, 3.74, 5.68], [1.56, 4.75, 10.08], [7.37, 8.14, 2.44], [4.49, 4.05, 9.17], [4.02, 6.23, 10.34], [4.7, 7.44, 2.07], [5.5, 8.29, 4.45], [1.38, 7.41, 0.06], [3.93, 6.55, 5.67], [1.49, 5.37, 5.16], [3.95, 9.07, 6.28], [9.5, 8.94, 7.12], [6.54, 8.64, 7.08], [9.57, 3.61, 7.15], [0.96, 5.62, 2.29], [4.61, 5.42, 3.37], [9.18, 5.81, 0.58], [5.32, 10.03, 1.22], [6.97, 9.93, 9.32]]}}, "density": {"method": "The volume that VASP's r²SCAN+rVV10 gave after the learned potential's quench.", "known_error": "It was 4% from the measured density (root mean square) in 45 oxide glasses and dense films.", "g_per_cm3": 3.32}, "thermal_conductivity": {"method": "Calculated by the harmonic theory of Allen and Feldman, in r²SCAN+rVV10 without spin, by our plane-wave PAW DFT code. That relaxed the cell's atoms again at its volume, to 0.003 eV/Å, and found its force constants by perturbation theory, at 500 eV and Γ. They were interpolated to 4×4×4 wavevectors, with the long-ranged forces of the Born charges. A mode's diffusivity sums its couplings to the others by the heat flux, and we gave that sum's delta function a Gaussian's standard deviation of 1.5 meV, which is four spacings of the lower half of the modes. The modes have Bose–Einstein statistics, and the structure is frozen at every temperature. Anharmonicity, the long free paths of sound waves, any electrons' heat and a film's interfaces are left out.", "known_error": "It usually reads low, and it failed its check on films. For about 55 bulk oxide glasses at room temperature, it gave a median 0.8 of the measured value, and 0.65 to 1.1 for eight in ten. About a quarter of those were measured as diffusivities, which we multiplied by our own heat capacities. For 19 oxide and nitride films the median was 0.8 too, but that range was 0.5 to 1.6, and it predicted the changes between one laboratory's films no better than assuming none. In–Zn and In–Ga–Zn oxides read 0.45 to 0.75, and no oxide of Hf or Zr could be checked. Other temperatures are nearly unchecked, and the cold values can be much lower still, as Si₃N₄'s was at 100 K.", "cautions": ["Some of these results are doubtful; see the notes after them."], "at_300_k_w_per_m_k": 1.31, "along_x_y_and_z_at_300_k_w_per_m_k": [1.24, 1.36, 1.34], "by_temperature_w_per_m_k": {"100 K": 0.486, "150 K": 0.78, "200 K": 1.01, "250 K": 1.19, "300 K": 1.31, "400 K": 1.48, "500 K": 1.58, "600 K": 1.64}, "notes_on_the_results": {"cautions": ["In this cell, halving or doubling the Gaussian changes the value at 100 K by 10%."]}}, "dielectric_response": {"method": "Perturbation theory in r²SCAN+rVV10 by our DFT code, on a shifted 2×2×2 mesh, with the ions' part from the harmonic modes at Γ. One soft mode can dominate that part in a cell.", "known_error": "These weren't themselves checked against measurements. In 356 oxide cells both constants were a median 2% above those of a method in VASP, whose static constant erred by about 25% against measured oxides. That one was 1.6 to 1.8 times too high for five of nine films with much La or Zr, and only 0.4 to 0.6 of the four highest measured constants, those of Nb₂O₅, SrTa₂O₆, LaLuO₃ and a bismuth borate.", "electronic_dielectric_constant": 2.85, "static_dielectric_constant": 8.16, "mean_born_charges_e": {"Al": 2.74, "La": 3.86, "O": -1.87}}, "run_times": ["r²SCAN+rVV10 relaxation, perturbation theory with a field and Allen–Feldman sums in our DFT code (100 atoms): 352 s on 16 vCPUs (AMD EPYC)."]}